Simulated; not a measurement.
{"title": "Pt dissolved in MoSi₂", "series": ["Guests in MoSi₂, between the sites", "Guests in MoSi₂, on the Mo site", "Guests in MoSi₂, on the Si site", "Pt in silicides, between the sites", "Pt in silicides, on a metal's site", "Pt in silicides, on a non-metal's site"], "method": "Plane-wave PAW DFT in our DFT code, in a neutral periodic cell of the ideal crystal, of fixed size, at 0 K, with no zero-point energy or spin–orbit coupling. The learned potentials PET-MAD-S 1.6 and PET-OMat-S 1.0 proposed starting structures, and give none of the values. r²SCAN relaxed them with quicker settings: a 2×2×2 k-mesh, a smearing of 0.2 eV, coarser grids, larger cores for a host's late metals, and plane waves that fade out around 390 eV. r²SCAN's energies are single points at those structures, on a 5×5×5 mesh (interpolated from a coarser one) with that cutoff at 570 eV and a search for lower electronic and magnetic states, and are extrapolated from a smearing of 0.1 eV to none. PBEsol, RPBE and optB86b-vdW gave single points on the coarse mesh, with spin only where r²SCAN has moments and with those structures stretched to each one's own lattice, and take r²SCAN's correction for the mesh.", "definitions": "A solution energy is that of putting one guest atom in the crystal, and is positive where that costs energy. The guest comes from face-centred cubic Pt. A removed host atom goes to a reservoir at either of two limits. Each is where the host meets that pure element (body-centred cubic Mo; diamond-cubic Si) or, if that comes first, where the other element's vacancies cost nothing. Each method has its own limits, which are named as in r²SCAN. These are outer bounds, which ignore antisites, the host's other compounds and any that the guest would form. A relaxation volume is by how much the defect would swell the crystal at a fixed shape (which the bulk modulus also assumes), from the cell's pressure. The strain energy is roughly what that swelling would take off the solution energy, and hasn't been taken off. A route's highest saddle includes the making of any vacancy, and so is its activation energy in equilibrium, along its easiest direction. Routes and sites that aren't listed aren't compared, and may be lower.", "known_errors": "These solution energies haven't been checked against measurements. Interstitials' barriers in compounds haven't been checked against measurements. In compounds, activation energies were on average 51% off the measured ones, and 9 of 10 were too high. That misses our mark for the values. In tests, a final mesh 1.6 times as dense moved 9 solution energies by 0.03 eV on average (0.9% of their size, and 0.06 eV at most). Cells of twice the size moved 15 solution energies by 0.05 eV on average (1.4% of their size, and 0.19 eV at most). VASP in our DFT code's place moved 9 solution energies by 0.01 eV on average (0.3% of their size, and 0.03 eV at most).", "doubts": ["Some of these results are doubtful; see the notes after them."], "host": {"name": "MoSi₂", "structure": "tetragonal MoSi₂ type", "space_group": "I4/mmm (139)", "r²SCAN lattice constants, Å": [3.202, 3.202, 7.819], "r²SCAN bulk modulus, GPa": 219, "supercell": "192 sites, at least 15.01 Å from their images", "formation energy, eV per atom": {"r²SCAN": -0.47, "PBEsol": -0.6, "RPBE": -0.46, "optB86b-vdW": -0.46}, "r²SCAN mean Bader charges, e": {"Mo": 0.15, "Si": -0.08}, "r²SCAN chemical potentials, in eV from the pure elements'": {"Mo-rich": {"Mo": 0.0, "Si": -0.71}, "Si-rich": {"Mo": -1.41, "Si": 0.0}}}, "sites": {"on the Mo site": {"solution energy, eV": {"against pure Mo": {"r²SCAN": 2.19, "PBEsol": 1.98, "RPBE": 1.94, "optB86b-vdW": 1.95}, "Mo-rich": {"r²SCAN": 2.19, "PBEsol": 1.98, "RPBE": 1.94, "optB86b-vdW": 1.95}, "Si-rich": {"r²SCAN": 0.78, "PBEsol": 0.17, "RPBE": 0.56, "optB86b-vdW": 0.57}}, "agreement": "r²SCAN, PBEsol, RPBE and optB86b-vdW put its value against pure Mo from 1.94 to 2.19 eV, a spread of 11% of r²SCAN's value.", "in r²SCAN": {"guest's nearest atoms' distances, Å": {"Si": [2.65, 2.65, 2.65, 2.65, 2.66, 2.66, 2.66, 2.66, 2.68, 2.68], "Mo": [3.21, 3.21, 3.22, 3.23]}, "guest's Bader charge, e": -1.2, "guest's Bader volume, Å³": 19.1, "guest's moment, μB": 0.0, "relaxation volume, Å³": 1.8, "those distances in the perfect crystal, Å": {"Si": [2.6, 2.6, 2.6, 2.6, 2.6, 2.6, 2.6, 2.6, 2.62, 2.62], "Mo": [3.2, 3.2, 3.2, 3.2]}, "guest's distance from the site, Å": 0.01, "largest move of a host atom, Å": 0.06, "strain energy of the fixed cell, eV": 0.0, "atoms around the guest (x y z from it, Å)": "Si -1.64 -1.63 1.30; Si 1.64 -1.63 -1.30; Si 1.64 -1.63 1.30; Si -1.64 -1.63 -1.30; Si 1.64 1.65 1.30; Si 1.64 1.65 -1.30; Si -1.64 1.65 1.30; Si -1.64 1.65 -1.30; Si 0.00 0.01 2.68; Si 0.00 0.01 -2.68; Mo 0.00 -3.21 0.00; Mo 3.21 0.01 0.00; Mo -3.22 0.01 0.00; Mo 0.00 3.23 0.00"}}, "on the Si site": {"solution energy, eV": {"against pure Si": {"r²SCAN": 2.35, "PBEsol": 2.31, "RPBE": 2.05, "optB86b-vdW": 2.1}, "Mo-rich": {"r²SCAN": 1.64, "PBEsol": 1.4, "RPBE": 1.36, "optB86b-vdW": 1.41}, "Si-rich": {"r²SCAN": 2.35, "PBEsol": 2.31, "RPBE": 2.05, "optB86b-vdW": 2.1}}, "agreement": "r²SCAN, PBEsol, RPBE and optB86b-vdW put its value against pure Si from 2.05 to 2.35 eV, a spread of 13% of r²SCAN's value.", "in r²SCAN": {"guest's nearest atoms' distances, Å": {"Si": [2.49, 2.49, 2.49, 2.49, 2.6, 3.18, 3.18, 3.18, 3.18], "Mo": [2.68, 2.76, 2.76, 2.76, 2.76]}, "guest's Bader charge, e": -1.36, "guest's Bader volume, Å³": 17.7, "guest's moment, μB": 0.0, "relaxation volume, Å³": 6.3, "those distances in the perfect crystal, Å": {"Si": [2.58, 2.63, 2.63, 2.63, 2.63, 3.2, 3.2, 3.2, 3.2], "Mo": [2.6, 2.6, 2.6, 2.6, 2.62]}, "guest's distance from the site, Å": 0.12, "largest move of a host atom, Å": 0.18, "strain energy of the fixed cell, eV": 0.01, "atoms around the guest (x y z from it, Å)": "Si 1.54 1.54 1.20; Si -1.54 1.54 1.20; Si -1.54 -1.54 1.20; Si 1.54 -1.54 1.20; Si 0.00 0.00 -2.60; Mo 0.00 0.00 2.68; Mo -1.66 1.66 -1.45; Mo 1.66 1.66 -1.45; Mo 1.66 -1.66 -1.45; Mo -1.66 -1.66 -1.45; Si 0.00 3.18 -0.12; Si 3.18 0.00 -0.12; Si -3.18 0.00 -0.12; Si 0.00 -3.18 -0.12"}}, "added, as an interstitial": {"solution energy, eV": {"r²SCAN": 3.87, "PBEsol": 3.95, "RPBE": 3.64, "optB86b-vdW": 3.64}, "agreement": "r²SCAN, PBEsol, RPBE and optB86b-vdW put it from 3.64 to 3.95 eV, a spread of 8% of r²SCAN's value.", "in r²SCAN": {"form": "The guest lies off the sites, 1.73 Å from the nearest.", "guest's nearest atoms' distances, Å": {"Si": [2.19, 2.19, 2.19, 2.19], "Mo": [2.67, 2.67, 2.67, 2.67]}, "guest's Bader charge, e": -2.98, "guest's Bader volume, Å³": 21.1, "guest's moment, μB": 0.0, "relaxation volume, Å³": 28.2, "atoms around the guest (x y z from it, Å)": "Si -2.08 0.00 -0.69; Si 0.00 -2.08 0.69; Si 0.00 2.08 0.69; Si 2.08 0.00 -0.69; Mo -1.71 0.00 2.05; Mo 1.71 0.00 2.05; Mo 0.00 -1.71 -2.05; Mo 0.00 1.71 -2.05", "strain energy of the fixed cell, eV": 0.21}}}, "notes_on_the_results": {"doubts": ["In r²SCAN the guest and a vacancy on the Si sites still repel by 0.34 eV when 4.52 Å apart. If that comes from the cell's size, that site's solution, binding and activation energies are off by up to as much.", "The route as an interstitial has doubts, which its own record lists.", "The route by Mo vacancies has doubts, which its own record lists.", "The route by Si vacancies has doubts, which its own record lists."]}, "run_times": ["r²SCAN relaxation of the perfect supercell, in our DFT code (192 atoms): 129 s on 16 vCPUs (AMD EPYC).", "r²SCAN single points at the full cutoff, on the fine mesh with a search for lower electronic states, and on the coarse mesh, in our DFT code, 7 runs (192 to 193 atoms): 966 to 2,776 s each on 32 vCPUs (AMD EPYC, Intel Xeon).", "single points in PBEsol, RPBE, optB86b-vdW, in our DFT code, 4 runs (192 to 193 atoms): 373 to 1,444 s each on 8 vCPUs (AMD EPYC).", "relaxations of a reference crystal or molecule in each functional, in our DFT code, 8 runs (1 to 8 atoms): 11 to 148 s each on 8 vCPUs (AMD EPYC, Intel Xeon).", "a search for single sites' forms with the learned potential PET-OMat-S 1.0, which only proposes structures, 2 runs (192 atoms): 93 to 138 s each on 4 vCPUs (AMD EPYC).", "r²SCAN relaxations of one site, in our DFT code, 2 runs (192 atoms): 173 to 200 s each on 8 vCPUs (AMD EPYC).", "a search for forms and paths with the learned potential PET-OMat-S 1.0, which only proposes structures (193 atoms): 1,121 s on 8 vCPUs (AMD EPYC).", "a stretch of the search for the lowest path, which is many r²SCAN relaxations and elastic bands, in our DFT code, 9 runs (193 atoms): 2 to 4,746 s each on 16 vCPUs (AMD EPYC, Intel Xeon).", "a search for forms and paths with the learned potential PET-MAD-S 1.6, which only proposes structures (193 atoms): 1,188 s on 8 vCPUs (Intel Xeon)."]}